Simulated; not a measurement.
{"formula": "C7H6AgF3N2O2", "space_group": "P-1", "property": "relaxed structure and formation energy", "method": {"name": "r²SCAN+rVV10", "program": "dft", "known_error": "On molecular and organic crystals with hydrogen in our tests, none with a Hubbard U, it put 14 formation energies 0.1 eV per atom below their measured enthalpies, and made volumes 5% too small, on average. Its competing phases and elements may have used any of our builds. Put on one zero, their energies agreed within 0.13 meV per atom in nine of ten, but about one magnetic run in fifty ended in another state."}, "notes": ["The hull is built from a list of measured and predicted phases of these elements, in the same method. Most of those were relaxed by a learned potential and then loosely by DFT, which in a few left the potential's cell as it was.", "In our tests the cohesive energies of 22 transition metals missed by 0.4 eV per atom on average, and a compound carries its elements' errors in proportion.", "The formation energy leaves out zero-point energy, which matters with so much hydrogen, and in our tests those of compounds rich in N–H bonds lay 0.06 to 0.19 eV per atom below their measured enthalpies.", "An organic compound can lie far above the hull and still keep, since its bonds change only over high barriers.", "The groups are judged by their atoms' distances, and leave out bonds to metals.", "A label such as C1 counts that element's sites, in the structure's order.", "The formation energy is relative to fcc Ag, graphite, O₂ molecules, N₂ molecules, H₂ molecules and F₂ molecules.", "Our list of phases has no other structure of this formula, so none was compared.", "r²SCAN+rVV10 puts Cu's and Ag's filled d levels too high, so such a compound's gap is typically 0.6 to 1.1 eV too narrow, and can close."], "structure": {"cell": {"a": 6.564, "b": 7.67, "c": 8.487, "alpha": 92.15, "beta": 91.76, "gamma": 91.57}, "sites": [["Ag", "2i", 0.2138, 0.46, 0.4789], ["C", "2i", 0.0181, 0.7228, 0.2488], ["C", "2i", 0.0382, 0.2001, 0.8915], ["C", "2i", 0.0598, 0.7517, 0.9723], ["C", "2i", 0.2133, 0.6304, -0.0204], ["C", "2i", 0.2585, 0.5592, 0.1234], ["C", "2i", 0.4027, 0.8096, 0.6475], ["C", "2i", 0.4314, 0.0682, 0.2686], ["O", "2i", 0.2347, 0.8756, 0.6223], ["O", "2i", 0.4566, 0.6561, 0.6218], ["N", "2i", 0.0746, 0.2342, 0.609], ["N", "2i", 0.1616, 0.6023, 0.2553], ["H", "2i", 0.0352, 0.7965, 0.478], ["H", "2i", 0.0174, 0.8072, 0.8609], ["H", "2i", 0.1566, 0.1047, 0.8915], ["H", "2i", 0.1663, 0.1296, 0.6197], ["H", "2i", 0.2909, 0.5876, 0.875], ["H", "2i", 0.3729, 0.461, 0.1359], ["F", "2i", 0.2465, 0.0865, 0.3306], ["F", "2i", 0.4125, 0.1066, 0.1154], ["F", "2i", 0.4769, 0.8992, 0.2749]], "relaxed_in": "r²SCAN+rVV10", "before_relaxation": {"source": "a measured one from the Crystallography Open Database", "space_group": "P-1", "cell": {"a": 6.791, "b": 7.731, "c": 8.732, "alpha": 92.01, "beta": 92.17, "gamma": 91.09}, "sites": [["Ag", "2i", 0.2251, 0.462, 0.487], ["C", "2i", 0.02, 0.7198, 0.2591], ["C", "2i", 0.036, 0.2051, 0.8781], ["C", "2i", 0.0613, 0.7495, 0.9918], ["C", "2i", 0.2131, 0.6338, 0.0011], ["C", "2i", 0.2574, 0.5642, 0.1406], ["C", "2i", 0.3927, 0.8054, 0.6527], ["C", "2i", 0.4481, 0.0709, 0.2719], ["O", "2i", 0.2279, 0.8668, 0.6347], ["O", "2i", 0.4504, 0.656, 0.6249], ["N", "2i", 0.0733, 0.2385, 0.6032], ["N", "2i", 0.1615, 0.6045, 0.2684], ["H", "2i", 0.0174, 0.8099, 0.4638], ["H", "2i", 0.0236, 0.7979, 0.8955], ["H", "2i", 0.1403, 0.1231, 0.8811], ["H", "2i", 0.1638, 0.1578, 0.6229], ["H", "2i", 0.2857, 0.6022, 0.9125], ["H", "2i", 0.3629, 0.4837, 0.1475], ["F", "2i", 0.274, 0.0872, 0.33], ["F", "2i", 0.4214, 0.1018, 0.1264], ["F", "2i", 0.4931, 0.9084, 0.2801]]}}, "values": {"formation_energy_eV_per_atom": -0.566, "energy_above_hull_meV_per_atom": 250, "cohesive_energy_eV_per_atom": 4.81, "band_gap_eV": 2.97, "gap_is_direct": false, "least_direct_gap_eV": 3.06, "density_g_per_cm3": 2.45, "volume_Å3_per_atom": 10.16, "magnetic_order": "none", "covalent_groups_of_non_metals_per_formula_unit": {"C5H6N2": 1, "C2F3O2": 1}, "dimensions_of_bonding": 1, "is_polar": false, "nearest_neighbours_Å": {"N–H": 1.02, "C–H": 1.08, "C–O": 1.24, "C–F": 1.34, "C–N": 1.34, "Ag–N": 2.25}, "neighbours": {"Ag": "2 N at 2.25 and 2.27 Å, 2 O at 2.43 and 2.52 Å and 1 Ag at 2.92 Å [AgN₂O₂, with angles of 80 to 139°]", "C1": "2 N at 1.34 and 1.40 Å and 1 C at 1.39 Å", "C2, C3 and C4": "1 H at 1.08 Å and 2 C at 1.38 to 1.39 Å (C–C–C 118 to 119°)", "C5": "1 H at 1.08 Å, 1 N at 1.34 Å and 1 C at 1.38 Å (N–C–C 123°)", "C6": "2 O at 1.24 and 1.25 Å (130° apart) and 1 C at 1.55 Å", "C7": "3 F (1 at 1.34 and 2 at 1.35 Å) and 1 C at 1.55 Å", "O1": "1 C at 1.24 Å", "O2": "1 C at 1.25 Å and 2 Ag at 2.43 and 2.52 Å", "N1": "2 H at 1.02 and 1.03 Å (108° apart), 1 C at 1.40 Å and 1 Ag at 2.27 Å (C–N–Ag 116°)", "N2": "2 C at 1.34 Å (119° apart) and 1 Ag at 2.25 Å", "H1": "1 N at 1.03 Å, facing 1 O at 1.84 Å (N–H···O 173°)", "H2, H3, H5 and H6": "1 C at 1.08 Å", "H4": "1 N at 1.02 Å, facing 1 O at 2.01 Å (N–H···O 156°)", "F1, F2 and F3": "1 C at 1.34 to 1.35 Å"}, "lowest_mixture_of_other_formulas": [{"formula": "NH4(HF)3F", "space_group": "R3c", "share_of_atoms": 0.286, "formation_energy_eV_per_atom": -1.365, "structure_is_from": "the Materials Project"}, {"formula": "C", "share_of_atoms": 0.286}, {"formula": "NH4HF2", "space_group": "Pmna", "share_of_atoms": 0.191, "formation_energy_eV_per_atom": -1.183, "structure_is_from": "the Materials Project"}, {"formula": "CO2", "space_group": "Pa-3", "share_of_atoms": 0.143, "formation_energy_eV_per_atom": -1.384, "structure_is_from": "the Materials Project"}, {"formula": "N2", "space_group": "P4_2/mnm", "share_of_atoms": 0.048, "formation_energy_eV_per_atom": -0.047, "structure_is_from": "the Materials Project"}, {"formula": "Ag", "share_of_atoms": 0.048}], "energy_above_that_mixture_meV_per_atom": 250}, "measured": ["Measured at an unlisted temperature: a = 6.791 Å, b = 7.731 Å, c = 8.732 Å, α = 92.01°, β = 92.17° and γ = 91.09° (You and Zhu, Acta Crystallographica C, 2004; COD 2014523). The relaxed volume is 6.8% smaller. In the measured cell, the relaxed fractional coordinates put every atom but H within 0.19 Å of its measured place, and every H within 0.35 Å. A measured place of H is often rough, above all where it was found with X-rays, which hardly see H and put it too near the atom that it is bonded to. One C atom's 3 nearest F in the measured crystal lie at a mean of 1.31 Å, and in the relaxed one the same atoms lie at a mean of 1.34 Å. Either the calculation or the measurement may be at fault, since published coordinates are often much less sure than the cell.", "Measured: volume 10.90 Å³/atom (293 K, diffraction)."], "notes_on_the_results": {"notes": ["DFT reaches this structure both by itself and after a learned potential has taken the relaxation's first steps. No distortion of lower symmetry was looked for, except any that an order of spins or orbitals brings, so the crystal may be unstable against one.", "Its volume ends 7% smaller than in the measured structure from which it began. The calculation leaves out thermal and zero-point expansion.", "Through its 2 O and 2 N, Ag shares an edge with 1 Ag. That count leaves out C and F.", "The strongest bonds, judged by their lengths, form chains, and the shortest contact between those is O–H at 2.01 Å. Between atoms other than H it is F–F at 2.80 Å.", "No moments survive from a start with parallel spins.", "The band gap is indirect, from the zone-boundary point k = (0, 0.5, −0.5) to the zone-boundary point k = (0.5, 0, −0.5). The least direct gap lies at the zone-boundary point k = (0, 0, 0.5). Here k is in the reciprocal axes of the conventional cell."]}, "run_times": {"relaxation_and_ground_state": ["The learned potential PET-MAD, first guess at the structure, which DFT may not use (42 atoms): 19 s on 4 vCPUs (Intel Xeon).", "r²SCAN+rVV10 single point, 2 runs (42 atoms, 24 k-points, spin-polarised): 12 to 19 s each on 16 vCPUs (AMD EPYC).", "r²SCAN+rVV10 relaxation, 4 runs (42 atoms): from 15 s (16 k-points, 7 steps) to 47 s (24 k-points, 17 steps) on 16 vCPUs (AMD EPYC), summing to 1.9 min.", "r²SCAN+rVV10 single point with band energies, 2 runs (42 atoms, 24 k-points): 14 s (bands at 51 k-points) and 26 s (bands at 115 k-points) on 16 vCPUs (AMD EPYC).", "Together these used 50 vCPU-minutes."]}}